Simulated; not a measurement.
{"formula": "V4O9", "space_group": "C2/m", "property": "electric field gradients and quadrupole couplings", "method": {"name": "r²SCAN+U (U = 1 eV on V)", "program": "dft", "known_error": "In our tests on 74 crystals, none a known magnet or with a U, 83 quadrupole couplings lay typically 10% from the measured ones, but small ones can be far off, and in four salts with nearly degenerate d orbitals Fe's Mössbauer splittings were mostly 1.6 to 3 times too large."}, "notes": ["The gradients are for atoms at rest. Vzz is the tensor's principal value of largest size. A coupling is the size of eQVzz/h, for the isotope's tabulated quadrupole moment Q (Stone, IAEA, INDC(NDS)-0833, 2021). A site's number counts its element's sites in the structure's order.", "The gradients are those of the magnetic state, whose order, uneven filling of the orbitals or slight distortion can give a site a gradient or an asymmetry that the structure's symmetry forbids. Where it makes a site's atoms differ, the largest is given. An NQR line leaves out the hyperfine field of that order, which would split it.", "The remaining notes are on the crystal's structure and ground state.", "r²SCAN+U can choose the wrong magnetic order, or give one to a crystal that really has none.", "A U can give moments to a compound with one d electron that really has none, as it does the metal SrVO₃, and VO₂, whose ions really pair.", "With a U, an order of the d orbitals can distort a crystal far more than it really does."], "caution": "Some of these results are doubtful; see the notes after them.", "structure": {"cell": {"a": 8.198, "b": 10.354, "c": 16.524, "beta": 90.28}, "sites": [["V", "4i", 0.1406, 0, 0.3479], ["V", "4i", 0.1555, 0, 0.1069], ["V", "4i", 0.2105, 0, 0.578], ["V", "4i", 0.2222, 0, 0.8767], ["V", "8j", 0.0175, 0.2874, 0.6488], ["V", "8j", 0.0195, 0.2855, 0.8535], ["O", "4i", 0.1207, 0, 0.2512], ["O", "4i", 0.1837, 0, 0.4821], ["O", "4i", 0.1894, 0, 0.0118], ["O", "4i", 0.2419, 0, 0.7809], ["O", "8j", 0.0332, 0.1236, 0.8859], ["O", "8j", 0.0394, 0.1224, 0.6191], ["O", "8j", 0.0402, 0.2859, 0.25], ["O", "8j", 0.1188, 0.3655, 0.094], ["O", "8j", 0.1259, 0.3688, 0.4031], ["O", "8j", 0.1961, 0.3618, 0.6426], ["O", "8j", 0.1996, 0.36, 0.8592]], "relaxed_in": "r²SCAN+U (U = 1 eV on V)", "starting_structure": "a calculated one from the Materials Project"}, "values": {"sites": {"V1": {"Vzz_1e21_V_per_m2": 2.73, "asymmetry": 0.28, "Vzz_axis": "towards a neighbouring O", "isotope": "51V", "quadrupole_coupling_size_MHz": 3.43, "highest_NQR_line_MHz": 0.73}, "V2": {"Vzz_1e21_V_per_m2": 5.37, "asymmetry": 0.01, "Vzz_axis": "towards a neighbouring O", "isotope": "51V", "quadrupole_coupling_size_MHz": 6.76, "highest_NQR_line_MHz": 1.45}, "V3": {"Vzz_1e21_V_per_m2": 7.83, "asymmetry": 0.08, "Vzz_axis": "towards a neighbouring O", "isotope": "51V", "quadrupole_coupling_size_MHz": 9.84, "highest_NQR_line_MHz": 2.11}, "V4": {"Vzz_1e21_V_per_m2": 2.18, "asymmetry": 0.52, "Vzz_axis": "towards a neighbouring O", "isotope": "51V", "quadrupole_coupling_size_MHz": 2.74, "highest_NQR_line_MHz": 0.57}, "V5": {"Vzz_1e21_V_per_m2": 3.63, "asymmetry": 0.65, "Vzz_axis": "at 80° to its shortest bond (to O)", "isotope": "51V", "quadrupole_coupling_size_MHz": 4.56, "highest_NQR_line_MHz": 0.934}, "V6": {"Vzz_1e21_V_per_m2": 3.78, "asymmetry": 0.12, "Vzz_axis": "towards a neighbouring O", "isotope": "51V", "quadrupole_coupling_size_MHz": 4.76, "highest_NQR_line_MHz": 1.02}, "O1": {"Vzz_1e21_V_per_m2": -1.13, "asymmetry": 0.09, "isotope": "17O", "quadrupole_coupling_size_MHz": 0.702, "highest_NQR_line_MHz": 0.21}, "O2": {"Vzz_1e21_V_per_m2": 0.81, "asymmetry": 0.26, "isotope": "17O", "quadrupole_coupling_size_MHz": 0.501, "highest_NQR_line_MHz": 0.148}, "O3": {"Vzz_1e21_V_per_m2": -0.56, "asymmetry": 0.11, "isotope": "17O", "quadrupole_coupling_size_MHz": 0.348, "highest_NQR_line_MHz": 0.104}, "O4": {"Vzz_1e21_V_per_m2": -2.65, "asymmetry": 0.1, "isotope": "17O", "quadrupole_coupling_size_MHz": 1.64, "highest_NQR_line_MHz": 0.492}, "O5": {"Vzz_1e21_V_per_m2": -3.61, "asymmetry": 0.91, "isotope": "17O", "quadrupole_coupling_size_MHz": 2.23, "highest_NQR_line_MHz": 0.6}, "O6": {"Vzz_1e21_V_per_m2": -4.2, "asymmetry": 0.65, "isotope": "17O", "quadrupole_coupling_size_MHz": 2.6, "highest_NQR_line_MHz": 0.729}, "O7": {"Vzz_1e21_V_per_m2": 4.38, "asymmetry": 0.21, "isotope": "17O", "quadrupole_coupling_size_MHz": 2.71, "highest_NQR_line_MHz": 0.806}, "O8": {"Vzz_1e21_V_per_m2": 2.96, "asymmetry": 0.87, "isotope": "17O", "quadrupole_coupling_size_MHz": 1.83, "highest_NQR_line_MHz": 0.496}, "O9": {"Vzz_1e21_V_per_m2": 3.85, "asymmetry": 0.83, "isotope": "17O", "quadrupole_coupling_size_MHz": 2.38, "highest_NQR_line_MHz": 0.648}, "O10": {"Vzz_1e21_V_per_m2": 3.27, "asymmetry": 0.95, "isotope": "17O", "quadrupole_coupling_size_MHz": 2.02, "highest_NQR_line_MHz": 0.54}, "O11": {"Vzz_1e21_V_per_m2": 3.15, "asymmetry": 0.95, "isotope": "17O", "quadrupole_coupling_size_MHz": 1.95, "highest_NQR_line_MHz": 0.52}}}, "ground_state": {"method": "r²SCAN+U", "program": "dft", "energy_above_hull_meV_per_atom": 1, "magnetic_order": "ferromagnetic", "kind_of_order_is_decided_in_this_method": false}, "notes_on_the_results": {"notes": ["By Löwdin's projections, V2's d orbitals hold 3.23 electrons, and dxy + dx²−y² − (dxz + dyz)/2 − dz² is +0.29, with z along the axis of Vzz; V3's d orbitals hold 3.23 electrons, and dxy + dx²−y² − (dxz + dyz)/2 − dz² is +0.29, with z along the axis of Vzz; V6's d orbitals hold 3.21 electrons, and dxy + dx²−y² − (dxz + dyz)/2 − dz² is +0.16, with z along the axis of Vzz. These counts move charge from anions to cations, so they compare only between sites with like neighbours, and to about 0.03 electron. A positive imbalance makes Vzz more positive, but uneven p orbitals, which aren't counted, often outweigh it.", "Where the asymmetry is near 1, Vzz's sign and axis say little.", "The remaining notes are on the crystal's structure and ground state.", "The crystal's relaxation began in space group Cmcm with 52 atoms in the primitive cell, and didn't keep that symmetry.", "The magnetic order is undecided, since the lowest states are too close to rank with confidence.", "The gap depends on the order: in r²SCAN+U and on the same k-points, another state, with opposed spins and no net moment, has a gap that is 0.08 eV wider.", "The electrons with a U may settle in several states, and this is the lowest that a search found in this cell."]}, "run_times": {"this_property": ["r²SCAN+U single point with electric field gradients (52 atoms, 60 k-points, spin-polarised): 2.8 min on 16 vCPUs (AMD EPYC).", "r²SCAN+U single point (52 atoms, 60 k-points, spin-polarised): 3.4 min on 16 vCPUs (AMD EPYC).", "Together these used 98 vCPU-minutes."]}}